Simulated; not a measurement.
{"formula": "GaAm2SbO7", "space_group": "Imma", "property": "Mössbauer parameters", "of": {"nucleus": "121Sb"}, "method": {"name": "r²SCAN", "program": "dft", "known_error": "In our tests its isomer shifts missed 16 measured ones by 0.5 mm/s on average, and its quadrupole couplings missed 83 measured ones of various elements, three of them Sb's, by 10% in the median."}, "notes": ["The parameters are for atoms at rest. Velocities are for the γ ray of 37.13 keV. The coupling is eQVzz, for the ground level's tabulated quadrupole moment Q of −543 mb (Stone, IAEA, INDC(NDS)-0833, 2021).", "The hyperfine field rests on the calculated magnetic order, leaves out its orbital and dipolar parts, and isn't given as a value. At Sb in Pd₂MnSb it was 15% too large (Phys. Rev. C 13, OSTI 7362589).", "The isomer shift is against InSb, from the density at the nucleus by a straight line that is fitted to the measured shifts of 16 sites. In our tests that line put InSb itself at +0.47 mm/s, and not at zero. How well it ranks similar crystals hasn't been tested.", "Spin–orbit coupling is left out, which can move the gradients at and beside Am and Sb. In our tests it moved some heavy elements' by next to nothing, and Bi's in Bi₂Se₃ by over half.", "The gradients are those of the magnetic state, whose order, uneven filling of the orbitals or slight distortion can give a site a gradient or an asymmetry that the structure's symmetry forbids.", "The remaining notes are on the crystal's structure and ground state.", "Nearly all the compounds of Am from which the hull is built are copies of like elements' compounds, so a missing competing phase is likelier than usual.", "A partly filled 5f shell has several states in r²SCAN, and a calculation can end in one that is up to 0.1 eV per atom above the lowest, with another gap and another ranking of the magnetic orders. In our tests against measurement, r²SCAN bound trivalent americium too weakly, by about 0.8 eV for each Am atom, and tetravalent by 0.4. So it can make americium divalent where it really isn't.", "The ground state's moments on americium are the spins alone, without the orbital moments that spin–orbit coupling brings. In trivalent americium, the usual kind, the orbital moment cancels the spin, so americium may really have no moment.", "r²SCAN puts the filled 5f levels of americium too high and the empty ones too low, so the real gap may be much wider than r²SCAN's, as it was by 1.5 to 2 eV in our tests of three dioxides.", "The ground state's two gaps alone don't show whether spin–orbit coupling has inverted the bands.", "r²SCAN can choose the wrong magnetic order, or give one to a crystal that really has none."], "structure": {"cell": {"a": 7.273, "b": 7.407, "c": 10.357}, "sites": [["Ga", "4c", 0.25, 0.25, 0.25], ["Am", "4a", 0, 0, 0], ["Am", "4d", 0.25, 0.25, 0.75], ["Sb", "4b", 0, 0, 0.5], ["O", "4e", 0, 0.25, 0.169], ["O", "4e", 0, 0.25, 0.5765], ["O", "4e", 0, 0.25, 0.8739], ["O", "16j", 0.201, 0.0435, 0.3751]], "relaxed_in": "r²SCAN", "starting_structure": "a guess, made by putting other elements into another crystal's structure, with its cell estimated from like compounds, by learned potentials and a fit to DFT's volumes"}, "values": {"sites": {"Sb": {"isomer_shift_mm_per_s": 7.67, "quadrupole_coupling_mm_per_s": -5.55, "Vzz_1e21_V_per_m2": 12.7, "asymmetry": 0.29, "Vzz_axis": "at 85° to its shortest bond (to O)", "contact_hyperfine_field_T": null}}}, "ground_state": {"method": "r²SCAN", "program": "dft", "energy_above_hull_meV_per_atom": 0, "magnetic_order": "ferromagnetic"}, "notes_on_the_results": {"notes": ["At Sb the calculation gives a contact hyperfine field of +24.3 T, counted as positive along the crystal's net spin moment.", "By Löwdin's projections, Sb's valence shell holds 0.98 s and 1.74 p electrons, of which the p orbital along the axis of Vzz holds 0.57 electrons, and the two across it 0.59 each on average. These counts move charge from anions to cations, so they compare only between sites with like neighbours, and to about 0.03 electron. In our tests an imbalance of under 0.2 electron followed the gradient poorly. In a few test crystals an s electron was worth about −19 mm/s of shift, and a p electron +1."]}, "run_times": {"this_property": ["r²SCAN single point with electric field gradients (22 atoms, 192 k-points, spin-polarised): 63 s on 16 vCPUs (Intel Xeon).", "r²SCAN single point (22 atoms, 192 k-points, spin-polarised): 81 s on 16 vCPUs (Intel Xeon).", "Together these used 38 vCPU-minutes."]}}